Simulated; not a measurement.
{"formula": "Ti10Ge3As3", "space_group": "P-62m", "property": "optical response and colour of a metal", "method": {"name": "r²SCAN", "program": "dft", "known_error": "In our tests on 21 metals, its reflectance near 633 nm missed the measured one by 4 percentage points in the median, but by 19 to 28 in copper, TiN and AuAl₂, and in an earlier test by 38 in VN."}, "notes": ["The spectrum is that of independent particles, without local fields or spin–orbit coupling. The free electrons' damping isn't calculated, but taken as 0.1 eV. The transitions between bands are smeared by 0.1 eV, and their lifetimes, which would smooth peaks and dips, are left out.", "A reflectance is a flat surface's at normal incidence, and the colour is that of its mirror reflection in daylight. They and ε are means over polarisations. The film is free-standing and has that mean ε, and the sunlight is AM1.5G. The sphere is far smaller than the wavelength, and a value for a range is a mean over photon energy. The dip is the lowest clear local minimum from 390 to 750 nm, and its place is only rough.", "The lowest plasmon is taken as the first energy at which ε₁ rises through zero with an ε₂ under 2, or under 5 if that zero is sharp. The strongest peak of energy loss can lie far higher. Over 8 eV ε₁ often grazes zero, so the plasmon can be many eV wide, and another zero could have counted. Its energy hasn't been tested against measurement."], "values": {"unscreened_plasma_energy_of_free_electrons_eV": 2.45, "least_unscreened_plasma_energy_over_polarisations_eV": 1.73, "polarisation_of_plasmon_and_onset": "along c", "lowest_plasmon_eV": 19.17, "interband_onset_eV": null, "reflectance_percent": {"450 nm": 45, "550 nm": 52, "633 nm": 50, "650 nm": 52}, "permittivity_at_633_nm": {"ε1": 0.94, "ε2": 16}, "dip_in_reflectance": {"wavelength_nm": 600, "reflectance_percent": 48}, "interband_ε2": {"0.5 eV": 63, "0.75 eV": 38, "1 eV": 33, "1.25 eV": 31, "1.5 eV": 29, "2 eV": 16, "3 eV": 11, "5 eV": 11}, "colour_CIELAB": {"L*": 76, "a*": -4, "b*": 5, "C*": 6}, "sunlight_absorbed_by_an_opaque_piece_percent": 46, "daylight_through_a_10_nm_film_percent": 26, "width_of_hyperbolic_range_eV": 0.0, "absorption_of_a_small_sphere_in_water_um2_per_um3": {"400 to 700 nm": 17, "700 to 1350 nm": 4.9}, "mean_interband_ε2_from_800_to_2500_nm": 36}, "structure": {"cell": {"a": 7.533, "c": 5.175}, "sites": [["Ti", "3f", 0.2555, 0, 0], ["Ti", "3g", 0.7465, 0, 0.5], ["Ti", "4h", "1/3", "2/3", 0.2495], ["Ge", "3f", 0.6148, 0, 0], ["As", "3g", 0.3866, 0, 0.5]], "relaxed_in": "r²SCAN", "starting_structure": "a calculated one from the Alexandria database"}, "ground_state": {"method": "r²SCAN", "program": "dft", "energy_above_hull_meV_per_atom": 14, "magnetic_order": "none"}, "notes_on_the_results": {"notes": ["The free electrons' plasma energy is 2.45 eV (1.7 across c and 3.5 along c). The plasmon is given for light polarised along c, where the crystal conducts best. That polarisation's ε₁ first rises through zero at 0.97 eV, but with an ε₂ of 30 that is too damped to count as a plasmon. The lowest zero that is sharp, or has little loss, is the plasmon at 19.17 eV.", "Up to 8 eV, the mean ε₂ of the transitions between bands has a local peak of 12 at 4.6 eV. For light polarised along c, the ε₂ of the transitions between bands is already over 1 at 0.3 eV, the lowest energy that is looked at, so no onset is given. A clear window, in which it stays under 1 just above the plasmon, is looked for only where the plasmon lies under 5 eV.", "At 633 nm, by axis, ε is 1.7 + 17i across c and −0.57 + 16i along c.", "Between 0.5 and 5 eV, a small sphere of it in water absorbs with its most prominent peak at 3.20 eV, where its cross-section for each volume is 27 μm² per μm³ and ε is −1.3 + 12i for the polarisation that absorbs most. By 5 eV that cross-section has risen further, to 42. The sphere's plasmon needs ε₁ near −3.5 and a small ε₂.", "From 3.96 eV to 4.96 eV, ε₁ is negative for one polarisation and positive for another, and that is the widest of several such stretches. But to count as hyperbolic it has to be larger in size than ε₂ in both, and no such range is 0.05 eV wide. Within that stretch it comes nearest at 4.16 eV, where ε is 4.4 + 11i across c and −2.3 + 12i along c."]}, "run_times": {"this_property": ["r²SCAN single point with independent-particle optics (16 atoms, 324 k-points, 232 bands, k·p interpolation between the k-points): 3.4 min on 4 vCPUs (Intel Xeon)."]}}